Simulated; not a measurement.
{"series": "Water molecules in amorphous In–Ga–Zn oxide (In:Ga:Zn = 4:2:3)", "what_changes": "the site", "about": "These values are gathered from the members' own records, and the series may have further members that aren't given here. A pair of members is compared in the methods that have both. The methods disagree on it if two put it in opposite orders, each by more than any stated margin, and it's otherwise too close to tell if one is within that margin. Signs are counted likewise. A percentage is null where the mean size is within the margin. Agreement between methods doesn't show that they're right.", "quantities": [{"quantity": "the formation energy at charge 0, as two hydroxyls, in eV", "methods_and_checks": ["Plane-wave PAW DFT in our DFT code, in periodic amorphous cells of about 72 metal atoms that a learned potential quenched and r²SCAN relaxed. r²SCAN found the structures, and the hybrids are single points there. DD-PBE0 has 1/ε∞ of exact exchange, and HISS is a double range-separated hybrid. Each site is an O that was chosen beside its cell's widest void. \"HSE06, relaxed\" is no single point, but has each structure converged again in HSE06. At each charge DFT relaxed starting structures about the site. Where a first round of those gave a form of the wanted sort, with an even number of electrons, a learned potential proposed more. The lowest form of that sort was taken, which needn't be the lowest in the cell. Where hops were searched, it then settled, step by step, into any lower minimum that it reaches with its charge kept, either over less than 0.2 eV or, if that minimum is no hop away, by a way no higher than its lowest hop. The film wasn't annealed about it. Only the neutral molecule was searched, whole or split into two hydroxyls. For those, each H in turn was also tried on every O within 6 Å of the chosen one, so they needn't be neighbours. The first starts lay within about 3.5 Å of the chosen O, and were followed wherever they relaxed to. No dispersion correction was added, which would lower a molecule's energy in the film. Its turning and rattling are treated as harmonic vibrations, which is crude in a wide void. A formation energy counts from the free molecule at rest. A site that has no such form, as one that traps nothing, has no value. At 30 sites of ten such defects in three compositions, r²SCAN's search was repeated with up to twice the starts and other random shakes. Of their 55 forms, 51 kept their energy within 0.05 eV. The other four differed by 0.3 to 0.5 eV (20 to 35% of r²SCAN's mean gap), two each way, so a search can miss a lower form. In cells four times as large, relaxed again in r²SCAN at the lower cutoff and with no new search, 55 formation energies moved by 0.13 eV, and 39 levels by 0.12 (root mean squares; both about 9% of that gap). Those of charged added O, of two holes and of two trapped electrons moved by up to 0.5. At the same structures, 16 r²SCAN levels differed in VASP by 0.04 eV, and 47 formation energies by 0.08 (root mean squares; 3 and 6% of that gap). No energy or level of this defect in an amorphous film was compared with a measurement, so those and their trends with composition are unchecked. In crystals, the enthalpies of making Zn(OH)₂, GaOOH and In(OH)₃ from their metals' oxides and water vapour were compared with measured ones, at 298 K and with r²SCAN's harmonic modes. HSE06's were 20% off (0.14 eV for each H₂O; a root mean square), within our bar of 0.2 eV, DD-PBE0's 19%, HISS's 18% and r²SCAN's 6%. HSE06's changes between metals were off by 97% of the measured changes (0.2 eV), which misses our bar of 50%, mostly as it binds GaOOH's water too weakly. The other hybrids' were about as far off, and r²SCAN's by 25%."], "members": [{"member": "cell 1, site 76", "r²SCAN": -1.22, "HSE06": -0.98, "DD-PBE0": -1.03, "HISS": -1.21, "HSE06, relaxed": -0.98}, {"member": "cell 2, site 95", "r²SCAN": -0.86, "HSE06": -0.46, "DD-PBE0": -0.49, "HISS": -0.54, "HSE06, relaxed": -0.46}, {"member": "cell 3, site 128", "r²SCAN": -1.28, "HSE06": -0.91, "DD-PBE0": -0.92, "HISS": -0.94, "HSE06, relaxed": -0.9}, {"member": "cell 4, site 94", "r²SCAN": -1.74, "HSE06": -1.38, "DD-PBE0": -1.41, "HISS": -1.55, "HSE06, relaxed": -1.36}, {"member": "cell 5, site 77", "r²SCAN": -0.88, "HSE06": -0.53, "DD-PBE0": -0.55, "HISS": -0.61, "HSE06, relaxed": -0.53}, {"member": "cell 6, site 145", "r²SCAN": -1.47, "HSE06": -1.01, "DD-PBE0": -1.03, "HISS": -1.04, "HSE06, relaxed": -0.99}], "agreement": {"margin": 0.05, "all methods": {"on_each_member's_sign": {"agree": 6, "disagree": 0}, "on_each_pair's_order": {"agree": 12, "disagree": 2, "too_close_to_tell": 1}}, "HSE06 against r²SCAN": {"on_each_member's_sign": {"agree": 6, "disagree": 0}, "on_each_pair's_order": {"agree": 12, "disagree": 1, "too_close_to_tell": 2}, "mean_difference": 0.363, "mean_absolute_difference_as_percent_of_the_mean_size": 29.3, "mean_absolute_difference_in_changes_between_members_as_percent_of_their_mean_size": 20.2}, "DD-PBE0 against r²SCAN": {"on_each_member's_sign": {"agree": 6, "disagree": 0}, "on_each_pair's_order": {"agree": 12, "disagree": 1, "too_close_to_tell": 2}, "mean_difference": 0.337, "mean_absolute_difference_as_percent_of_the_mean_size": 27.1, "mean_absolute_difference_in_changes_between_members_as_percent_of_their_mean_size": 22.5}, "HISS against r²SCAN": {"on_each_member's_sign": {"agree": 6, "disagree": 0}, "on_each_pair's_order": {"agree": 12, "disagree": 2, "too_close_to_tell": 1}, "mean_difference": 0.26, "mean_absolute_difference_as_percent_of_the_mean_size": 20.9, "mean_absolute_difference_in_changes_between_members_as_percent_of_their_mean_size": 41.7}, "HSE06, relaxed against r²SCAN": {"on_each_member's_sign": {"agree": 6, "disagree": 0}, "on_each_pair's_order": {"agree": 12, "disagree": 1, "too_close_to_tell": 2}, "mean_difference": 0.372, "mean_absolute_difference_as_percent_of_the_mean_size": 29.9, "mean_absolute_difference_in_changes_between_members_as_percent_of_their_mean_size": 21.7}}}, {"quantity": "the formation energy at charge 0, as a whole molecule, in eV", "methods_and_checks": ["Plane-wave PAW DFT in our DFT code, in periodic amorphous cells of about 72 metal atoms that a learned potential quenched and r²SCAN relaxed. r²SCAN found the structures, and the hybrids are single points there. DD-PBE0 has 1/ε∞ of exact exchange, and HISS is a double range-separated hybrid. Each site is an O that was chosen beside its cell's widest void. \"HSE06, relaxed\" is no single point, but has each structure converged again in HSE06. At each charge DFT relaxed starting structures about the site. Where a first round of those gave a form of the wanted sort, with an even number of electrons, a learned potential proposed more. The lowest form of that sort was taken, which needn't be the lowest in the cell. Where hops were searched, it then settled, step by step, into any lower minimum that it reaches with its charge kept, either over less than 0.2 eV or, if that minimum is no hop away, by a way no higher than its lowest hop. The film wasn't annealed about it. Only the neutral molecule was searched, whole or split into two hydroxyls. For those, each H in turn was also tried on every O within 6 Å of the chosen one, so they needn't be neighbours. The first starts lay within about 3.5 Å of the chosen O, and were followed wherever they relaxed to. No dispersion correction was added, which would lower a molecule's energy in the film. Its turning and rattling are treated as harmonic vibrations, which is crude in a wide void. A formation energy counts from the free molecule at rest. A site that has no such form, as one that traps nothing, has no value. At 30 sites of ten such defects in three compositions, r²SCAN's search was repeated with up to twice the starts and other random shakes. Of their 55 forms, 51 kept their energy within 0.05 eV. The other four differed by 0.3 to 0.5 eV (20 to 35% of r²SCAN's mean gap), two each way, so a search can miss a lower form. In cells four times as large, relaxed again in r²SCAN at the lower cutoff and with no new search, 55 formation energies moved by 0.13 eV, and 39 levels by 0.12 (root mean squares; both about 9% of that gap). Those of charged added O, of two holes and of two trapped electrons moved by up to 0.5. At the same structures, 16 r²SCAN levels differed in VASP by 0.04 eV, and 47 formation energies by 0.08 (root mean squares; 3 and 6% of that gap). No energy or level of this defect in an amorphous film was compared with a measurement, so those and their trends with composition are unchecked. In crystals, the enthalpies of making Zn(OH)₂, GaOOH and In(OH)₃ from their metals' oxides and water vapour were compared with measured ones, at 298 K and with r²SCAN's harmonic modes. HSE06's were 20% off (0.14 eV for each H₂O; a root mean square), within our bar of 0.2 eV, DD-PBE0's 19%, HISS's 18% and r²SCAN's 6%. HSE06's changes between metals were off by 97% of the measured changes (0.2 eV), which misses our bar of 50%, mostly as it binds GaOOH's water too weakly. The other hybrids' were about as far off, and r²SCAN's by 25%."], "members": [{"member": "cell 1, site 76", "r²SCAN": -0.43, "HSE06": -0.14, "DD-PBE0": -0.17, "HISS": -0.25, "HSE06, relaxed": -0.15}, {"member": "cell 2, site 95", "r²SCAN": -0.61, "HSE06": -0.24, "DD-PBE0": -0.26, "HISS": -0.29, "HSE06, relaxed": -0.24}, {"member": "cell 3, site 128", "r²SCAN": -0.5, "HSE06": -0.17, "DD-PBE0": -0.19, "HISS": -0.23, "HSE06, relaxed": -0.17}, {"member": "cell 4, site 94", "r²SCAN": -0.84, "HSE06": -0.47, "DD-PBE0": -0.49, "HISS": -0.54, "HSE06, relaxed": -0.48}, {"member": "cell 5, site 77", "r²SCAN": -0.47, "HSE06": -0.14, "DD-PBE0": -0.18, "HISS": -0.3, "HSE06, relaxed": -0.15}, {"member": "cell 6, site 145", "r²SCAN": -1.02, "HSE06": -0.64, "DD-PBE0": -0.66, "HISS": -0.73, "HSE06, relaxed": -0.63}], "agreement": {"margin": 0.05, "all methods": {"on_each_member's_sign": {"agree": 6, "disagree": 0}, "on_each_pair's_order": {"agree": 10, "disagree": 0, "too_close_to_tell": 5}}, "HSE06 against r²SCAN": {"on_each_member's_sign": {"agree": 6, "disagree": 0}, "on_each_pair's_order": {"agree": 12, "disagree": 0, "too_close_to_tell": 3}, "mean_difference": 0.345, "mean_absolute_difference_as_percent_of_the_mean_size": 53.5, "mean_absolute_difference_in_changes_between_members_as_percent_of_their_mean_size": 14.6}, "DD-PBE0 against r²SCAN": {"on_each_member's_sign": {"agree": 6, "disagree": 0}, "on_each_pair's_order": {"agree": 12, "disagree": 0, "too_close_to_tell": 3}, "mean_difference": 0.32, "mean_absolute_difference_as_percent_of_the_mean_size": 49.6, "mean_absolute_difference_in_changes_between_members_as_percent_of_their_mean_size": 17.3}, "HISS against r²SCAN": {"on_each_member's_sign": {"agree": 6, "disagree": 0}, "on_each_pair's_order": {"agree": 10, "disagree": 0, "too_close_to_tell": 5}, "mean_difference": 0.255, "mean_absolute_difference_as_percent_of_the_mean_size": 39.5, "mean_absolute_difference_in_changes_between_members_as_percent_of_their_mean_size": 27.1}, "HSE06, relaxed against r²SCAN": {"on_each_member's_sign": {"agree": 6, "disagree": 0}, "on_each_pair's_order": {"agree": 12, "disagree": 0, "too_close_to_tell": 3}, "mean_difference": 0.342, "mean_absolute_difference_as_percent_of_the_mean_size": 53.0, "mean_absolute_difference_in_changes_between_members_as_percent_of_their_mean_size": 17.5}}}, {"quantity": "the energy of the lowest two hydroxyls over the lowest whole molecule's, in eV", "methods_and_checks": ["Plane-wave PAW DFT in our DFT code, in periodic amorphous cells of about 72 metal atoms that a learned potential quenched and r²SCAN relaxed. r²SCAN found the structures, and the hybrids are single points there. DD-PBE0 has 1/ε∞ of exact exchange, and HISS is a double range-separated hybrid. Each site is an O that was chosen beside its cell's widest void. \"HSE06, relaxed\" is no single point, but has each structure converged again in HSE06. At each charge DFT relaxed starting structures about the site. Where a first round of those gave a form of the wanted sort, with an even number of electrons, a learned potential proposed more. The lowest form of that sort was taken, which needn't be the lowest in the cell. Where hops were searched, it then settled, step by step, into any lower minimum that it reaches with its charge kept, either over less than 0.2 eV or, if that minimum is no hop away, by a way no higher than its lowest hop. The film wasn't annealed about it. Only the neutral molecule was searched, whole or split into two hydroxyls. For those, each H in turn was also tried on every O within 6 Å of the chosen one, so they needn't be neighbours. The first starts lay within about 3.5 Å of the chosen O, and were followed wherever they relaxed to. No dispersion correction was added, which would lower a molecule's energy in the film. Its turning and rattling are treated as harmonic vibrations, which is crude in a wide void. A formation energy counts from the free molecule at rest. A site that has no such form, as one that traps nothing, has no value. At 30 sites of ten such defects in three compositions, r²SCAN's search was repeated with up to twice the starts and other random shakes. Of their 55 forms, 51 kept their energy within 0.05 eV. The other four differed by 0.3 to 0.5 eV (20 to 35% of r²SCAN's mean gap), two each way, so a search can miss a lower form. In cells four times as large, relaxed again in r²SCAN at the lower cutoff and with no new search, 55 formation energies moved by 0.13 eV, and 39 levels by 0.12 (root mean squares; both about 9% of that gap). Those of charged added O, of two holes and of two trapped electrons moved by up to 0.5. At the same structures, 16 r²SCAN levels differed in VASP by 0.04 eV, and 47 formation energies by 0.08 (root mean squares; 3 and 6% of that gap). No energy or level of this defect in an amorphous film was compared with a measurement, so those and their trends with composition are unchecked. In crystals, the enthalpies of making Zn(OH)₂, GaOOH and In(OH)₃ from their metals' oxides and water vapour were compared with measured ones, at 298 K and with r²SCAN's harmonic modes. HSE06's were 20% off (0.14 eV for each H₂O; a root mean square), within our bar of 0.2 eV, DD-PBE0's 19%, HISS's 18% and r²SCAN's 6%. HSE06's changes between metals were off by 97% of the measured changes (0.2 eV), which misses our bar of 50%, mostly as it binds GaOOH's water too weakly. The other hybrids' were about as far off, and r²SCAN's by 25%."], "members": [{"member": "cell 1, site 76", "r²SCAN": -0.79, "HSE06": -0.84, "DD-PBE0": -0.85, "HISS": -0.95, "HSE06, relaxed": -0.84}, {"member": "cell 2, site 95", "r²SCAN": -0.25, "HSE06": -0.22, "DD-PBE0": -0.23, "HISS": -0.26, "HSE06, relaxed": -0.22}, {"member": "cell 3, site 128", "r²SCAN": -0.78, "HSE06": -0.74, "DD-PBE0": -0.73, "HISS": -0.7, "HSE06, relaxed": -0.73}, {"member": "cell 4, site 94", "r²SCAN": -0.89, "HSE06": -0.9, "DD-PBE0": -0.92, "HISS": -1.01, "HSE06, relaxed": -0.89}, {"member": "cell 5, site 77", "r²SCAN": -0.41, "HSE06": -0.38, "DD-PBE0": -0.38, "HISS": -0.31, "HSE06, relaxed": -0.38}, {"member": "cell 6, site 145", "r²SCAN": -0.45, "HSE06": -0.37, "DD-PBE0": -0.37, "HISS": -0.31, "HSE06, relaxed": -0.36}], "agreement": {"margin": 0.05, "all methods": {"on_each_member's_sign": {"agree": 6, "disagree": 0}, "on_each_pair's_order": {"agree": 10, "disagree": 0, "too_close_to_tell": 5}}, "HSE06 against r²SCAN": {"on_each_member's_sign": {"agree": 6, "disagree": 0}, "on_each_pair's_order": {"agree": 13, "disagree": 0, "too_close_to_tell": 2}, "mean_difference": 0.02, "mean_absolute_difference_as_percent_of_the_mean_size": 6.7, "mean_absolute_difference_in_changes_between_members_as_percent_of_their_mean_size": 17.1}, "DD-PBE0 against r²SCAN": {"on_each_member's_sign": {"agree": 6, "disagree": 0}, "on_each_pair's_order": {"agree": 13, "disagree": 0, "too_close_to_tell": 2}, "mean_difference": 0.015, "mean_absolute_difference_as_percent_of_the_mean_size": 7.6, "mean_absolute_difference_in_changes_between_members_as_percent_of_their_mean_size": 20.3}, "HISS against r²SCAN": {"on_each_member's_sign": {"agree": 6, "disagree": 0}, "on_each_pair's_order": {"agree": 11, "disagree": 0, "too_close_to_tell": 4}, "mean_difference": 0.005, "mean_absolute_difference_as_percent_of_the_mean_size": 17.1, "mean_absolute_difference_in_changes_between_members_as_percent_of_their_mean_size": 48.2}, "HSE06, relaxed against r²SCAN": {"on_each_member's_sign": {"agree": 6, "disagree": 0}, "on_each_pair's_order": {"agree": 12, "disagree": 0, "too_close_to_tell": 3}, "mean_difference": 0.025, "mean_absolute_difference_as_percent_of_the_mean_size": 7.0, "mean_absolute_difference_in_changes_between_members_as_percent_of_their_mean_size": 18.2}}}]}